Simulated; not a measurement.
{"formula": "FeP4", "space_group": "P2_1/c", "property": "relaxed structure and ground state", "method": {"name": "LAK", "program": "VASP 6.6.1", "in_general": "The crystal is relaxed with density functional theory in VASP, a plane-wave PAW code, using LAK, a meta-GGA functional, with spin. DFT starts from a learned potential's guess (PET-MAD or PET-OMat) where that lies near the starting structure, and from the starting structure too where the guess goes far. A few collinear magnetic orders are tried wherever a moment survives, and the relaxation keeps the starting symmetry unless such an order lowers it. All this is at 0 K, for perfectly ordered crystals, without zero-point energy, spin–orbit coupling, a Hubbard U or long-range dispersion forces. VASP gives the energies, forces and stresses, and our own optimiser moves the atoms and the cell, with the stress corrected for the finite cutoff."}, "structure": {"cell": {"a": 4.672, "b": 13.772, "c": 7.079, "beta": 101.51}, "sites": [["Fe", "2a", 0, 0, 0], ["Fe", "4e", 0.1411, 0.1691, 0.3823], ["P", "4e", 0.0803, 0.7254, 0.8629], ["P", "4e", 0.2011, 0.5528, 0.2503], ["P", "4e", 0.2677, 0.6144, 0.6967], ["P", "4e", 0.349, 0.1074, 0.1478], ["P", "4e", 0.3718, 0.055, 0.5726], ["P", "4e", 0.4939, 0.2177, 0.9712]], "relaxed_in": "LAK", "starting_structure": "a calculated one from the Materials Project", "before_relaxation": {"space_group": "P2_1/c", "cell": {"a": 4.608, "b": 13.618, "c": 6.985, "beta": 101.53}, "sites": [["Fe", "2a", 0, 0, 0], ["Fe", "4e", 0.1422, 0.1695, 0.3813], ["P", "4e", 0.0733, 0.7249, 0.8643], ["P", "4e", 0.1967, 0.5535, 0.2505], ["P", "4e", 0.264, 0.613, 0.6954], ["P", "4e", 0.3458, 0.1073, 0.1465], ["P", "4e", 0.3687, 0.0559, 0.5707], ["P", "4e", 0.4926, 0.2193, 0.9687]]}}, "values": {"volume_Å3_per_atom": 14.88, "density_g_per_cm3": 4.01, "formation_energy_eV_per_atom": -0.175, "band_gap_eV": 1.52, "least_direct_gap_eV": 1.55, "magnetic_order": "none"}, "notes_on_the_results": {"notes": ["Relaxed FeP₄: space group P2_1/c, 30 atoms in the primitive cell, 14.88 Å³ per atom, 4.01 g/cm³", "Neighbours: Fe1 and Fe2 have 6 P at 2.21 to 2.38 Å [FeP₆ octahedron, angles 79 to 101°]. P1, P2 and P4 have 2 P at 2.16 to 2.24 Å and 2 Fe at 2.25 to 2.38 Å. P3, P5 and P6 have 3 P at 2.16 to 2.30 Å and 1 Fe at 2.21 to 2.30 Å. The shortest Fe–Fe distance is 3.53 Å.", "Formation energy: −0.175 eV per atom, from ferromagnetic bcc Fe (space group Im-3m) and black P (space group Cmce; measured enthalpies usually start from red P or else from white P, which lies higher).", "Magnetism: no moments survive from a start with parallel spins.", "Band gap (LAK): 1.52 eV, indirect, from a point near k = (0.21, 0, −0.4) to a point near k = (0.21, 0, −0.3). At their nearest, the two edges' k-points lie 0.09 Å⁻¹ apart. The least direct gap is 1.55 eV, at a point near k = (0.25, 0, −0.33). Here k is in the reciprocal axes of the conventional cell."]}, "run_times": {"this_calculation": ["The learned potential PET-OMat, first guess at the structure, which DFT may not use (30 atoms): 12 s on 4 vCPUs (AMD EPYC).", "VASP, LAK single point (30 atoms, 12 k-points, spin-polarised, light settings): 13 min on 4 vCPUs (AMD EPYC).", "VASP, LAK single point (30 atoms, 56 k-points): 12 min on 16 vCPUs (Intel Xeon).", "The learned potential PET-OMat, finite-difference Hessian to precondition DFT's relaxation (30 atoms): 15 s on 4 vCPUs (Intel Xeon).", "VASP, LAK relaxation (30 atoms, 12 k-points, 7 steps): 17 min on 16 vCPUs (Intel Xeon).", "VASP, LAK single point with band energies (30 atoms, 20 k-points, bands at 169 k-points): 35 min on 16 vCPUs (Intel Xeon).", "Together these used 18 vCPU-hours."]}}